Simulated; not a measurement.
{"formula": "FeSbS", "space_group": "P2_1/c", "property": "doping limits", "method": {"name": "r²SCAN supercells of the charged native defects, at one k-point, corrected for their size, and set against HSE06's band edges", "program": "VASP 6.6.1, with our DFT code for the band edges and the permittivity, and pydefect 0.10.1 for the correction", "known_error": "Where two crystals' limits differed by 0.75 eV or more, the one with the lower value had reached the higher measured carrier density in 26 of 26 p-type pairs, mostly against three oxides, and 36 of 47 n-type ones, and in wide gaps the limits can be too hopeful by 0.7 eV or more."}, "notes": ["A limit is the Fermi level at which the first of these native defects costs nothing, and says nothing of whether a dopant dissolves or is shallow."], "caution": "The crystal's structure or ground state is in some doubt; see the notes after the results.", "structure": {"cell": {"a": 6.018, "b": 5.908, "c": 5.996, "beta": 112.19}, "sites": [["Fe", "4e", 0.1986, 0.0169, 0.1972], ["Sb", "4e", 0.3527, 0.6319, 0.1305], ["S", "4e", 0.1415, 0.137, 0.8288]], "relaxed_in": "r²SCAN", "starting_structure": "a measured one from the Crystallography Open Database"}, "values": {"host_band_gap_eV": 1.31, "p_type_limit_above_valence_band_eV": -0.09, "n_type_limit_below_conduction_band_eV": -0.27, "growth_for_these_limits": "the best for each doping"}, "ground_state": {"method": "r²SCAN", "program": "our DFT code", "energy_above_hull_meV_per_atom": 114, "magnetic_order": "none"}, "notes_on_the_results": {"notes": ["The limits are from vacancies of Fe, Sb and S; interstitial Fe, Sb and S; the antisites Fe on Sb, Fe on S, Sb on Fe, Sb on S, S on Fe and S on Sb. Net charges are in brackets, with any spin. The elements' usual charges are no guide here, so each is taken with its electrons paired at growing charges of both signs, up to one that is too great for it, and beyond 4 only as far as its ions' full charges lead. Unpaired electrons are tried where one of those states has a level for them. A listed state needn't be the defect's stable one anywhere in the gap, and at a high charge may include carriers that the host traps beside it. High spins are tried on an added Fe atom, but seldom on those around a defect. A defect that rebuilds its bonds in a way that wasn't calculated may cost less, which would make a limit too hopeful. The supercell has 72 atoms, and its images lie 11.2 Å apart. There, at one mean-value k-point, away from Γ, VASP relaxed 233 defect structures with PBEsol, and then, with r²SCAN, each defect's best at each charge that it held. A relaxation stops, often at its first step in the second functional, once it is predicted to gain under 4 meV more in the first or 8 meV in the second, and that gain is counted. One that runs out of steps may have up to 50 meV left. The size correction (after Kumagai and Oba) uses a static permittivity of 33 to 35 by axis.", "Aligned by the mean electrostatic potential, HSE06's valence-band top lies 0.38 eV below r²SCAN's, and its conduction-band bottom 0.11 eV above r²SCAN's, whose gap is 0.83 eV with the supercell's settings. These values leave out spin–orbit coupling, which hardly changes the ground state's gap. HSE06 may make the gap of a non-magnetic compound of Fe far too wide, as it does that of pyrite, FeS₂, by over 1 eV, and the limits then too deep. The chemical potentials are bounded by the crystal's competing phases, calculated in our DFT code with r²SCAN at 0 K. Any lower form of its own formula is ignored. These energies put the crystal 114 meV per atom above its competing phases of other formulas, so it is taken as level with them, which narrows the chemical potentials' range or fixes them. No growth is in equilibrium with so unstable a crystal. Its own atoms' chemical potentials are on average 0.11 eV higher than those that are used, and one element's may be many times that, which could shift a limit either way.", "p-type limit: −0.09 eV, counted from the valence-band top into the gap, and so inside the band. Only with the Fermi level there would interstitial Fe (4+, spin 2) and S on Sb (+) cost nothing. By HSE06's edges that is too near the edge to tell whether p-type doping is hindered. This is with chemical potentials, counted from the elements at 0 K, of −0.33 eV for Fe, 0.00 eV for Sb and −0.77 eV for S, in equilibrium with elemental Sb and solid FeS from the Materials Project.", "In that growth, with the Fermi level at the valence-band top, the formation energies, in the order in which the donors would pin it, are 0.37 eV for interstitial Fe (4+, spin 2), 0.09 eV for S on Sb (+), 0.81 eV for S on Fe (4+, spin 1), 0.64 eV for interstitial Fe (3+, spin 5/2), 1.15 eV for Sb on Fe (4+, spin 1/2), 1.10 eV for S on Fe (3+, spin 1/2), 1.45 eV for Sb on Fe (3+, spin 1), 1.11 eV for interstitial Fe (2+, spin 1), 1.26 eV for Fe on Sb (2+, spin 1/2), 1.94 eV for the Sb vacancy (3+), 1.49 eV for the Fe vacancy (2+), 4.14 eV for interstitial Sb (5+), 1.66 eV for S on Fe (2+, spin 1), 3.50 eV for interstitial S (4+), 1.92 eV for the Sb vacancy (2+, spin 1/2), 2.04 eV for Sb on Fe (2+, spin 1/2), 1.08 eV for the Fe vacancy (+, spin 1/2), 3.32 eV for Fe on Sb (3+), 4.43 eV for interstitial Sb (4+, spin 1/2), 1.25 eV for the Sb vacancy (+, spin 2), 3.83 eV for interstitial S (3+, spin 1/2), 1.66 eV for interstitial Fe (+, spin 3/2), 5.10 eV for interstitial Sb (3+), 3.46 eV for the S vacancy (2+), 3.48 eV for interstitial S (2+), 1.81 eV for Fe on Sb (+, spin 1), 3.82 eV for Fe on S (2+), 2.18 eV for the S vacancy (+, spin 3/2), 2.34 eV for S on Fe (+, spin 1/2), 2.55 eV for Fe on S (+, spin 3/2), 5.13 eV for interstitial Sb (2+, spin 1/2), 2.96 eV for Sb on Fe (+, spin 1), 4.01 eV for interstitial S (+, spin 1/2) and 4.69 eV for interstitial Sb (+, spin 1). Where a defect costs more at a greater charge, by these energies it never takes that charge with the Fermi level in the gap. Interstitial Fe (4+, spin 2) has 3 S at 2.14 to 2.32 Å, 1 Fe at 2.42 Å and 2 Sb at 2.44 to 2.51 Å.", "n-type limit: −0.27 eV, counted from the conduction-band bottom into the gap, and so inside the band. Only with the Fermi level there would the Sb vacancy (3−, spin 1) cost nothing. By HSE06's edges that is too near the edge to tell whether n-type doping is hindered. This is with chemical potentials, counted from the elements at 0 K, of −0.59 eV for Fe, 0.00 eV for Sb and −0.51 eV for S, in equilibrium with elemental Sb, solid FeS from the Materials Project and solid Sb₂S₃ from the Materials Project.", "In that growth, with the Fermi level at the conduction-band bottom, the formation energies, in the order in which the acceptors would pin it, are 0.81 eV for the Sb vacancy (3−, spin 1), 1.16 eV for the Sb vacancy (4−, spin 1/2), 1.21 eV for the Fe vacancy (4−), 0.94 eV for the Fe vacancy (3−, spin 1/2), 0.80 eV for the Sb vacancy (2−, spin 1/2), 0.85 eV for the Fe vacancy (2−, spin 1), 2.03 eV for Fe on Sb (4−, spin 3/2), 1.89 eV for Fe on Sb (3−, spin 2), 2.70 eV for the S vacancy (4−), 0.72 eV for Sb on S (−), 2.41 eV for the S vacancy (3−, spin 1/2), 3.42 eV for Fe on S (4−, spin 2), 1.72 eV for Fe on Sb (2−, spin 5/2), 0.98 eV for S on Sb (−), 2.97 eV for Fe on S (3−, spin 5/2), 1.03 eV for the Fe vacancy (−, spin 3/2), 2.34 eV for the S vacancy (2−, spin 1), 1.24 eV for the Sb vacancy (−, spin 2), 2.92 eV for Fe on S (2−, spin 2), 3.14 eV for interstitial Fe (2−), 1.76 eV for Fe on Sb (−, spin 2), 4.67 eV for interstitial S (2−), 2.51 eV for the S vacancy (−, spin 1/2), 3.03 eV for Fe on S (−, spin 5/2), 3.04 eV for interstitial Fe (−, spin 1/2), 3.65 eV for Sb on Fe (−), 4.82 eV for interstitial S (−, spin 1/2) and 5.34 eV for interstitial Sb (−). Where a defect costs more at a greater charge, by these energies it never takes that charge with the Fermi level in the gap. Around the Sb vacancy (3−, spin 1), its 3 nearest Fe (at first 2.54 to 2.59 Å away) move about 0.1 Å outwards, and its nearest S (at first 2.59 Å away) moves about 0.1 Å inwards.", "The Fe vacancy (4+), the Fe vacancy (3+), the S vacancy (4+), the S vacancy (3+), Fe on S (4+), Fe on S (3+), Sb on S (+), S on Sb (3+) and S on Sb (2+) are left out, since each doesn't hold that charge here, and takes electrons from the valence band or from distant atoms. The Sb vacancy (5−), interstitial Fe (4−), interstitial Fe (3−), interstitial Sb (3−), interstitial Sb (2−), interstitial S (4−), interstitial S (3−), Sb on Fe (3−), Sb on Fe (2−), Sb on S (3−), Sb on S (2−), S on Fe (2−), S on Fe (−), S on Sb (3−) and S on Sb (2−) are left out, since each doesn't hold that charge here, and gives electrons to the conduction band or to distant atoms. Whether a defect holds a charge was tested only in PBEsol or r²SCAN, so a state that is left out might be held with the Fermi level between r²SCAN's band edge and HSE06's. Both limits lie beyond r²SCAN's own band edges, so such a state could pin the Fermi level sooner. A hole or an electron in a wide orbital that is made of a band's own states is taken to move with that band's edge from r²SCAN to HSE06. The formation energies above include that change, which is 0.76 eV for the Fe vacancy (2+), 0.76 eV for the Sb vacancy (3+), 0.76 eV for the Sb vacancy (2+, spin 1/2), 0.76 eV for the S vacancy (2+), 0.11 eV for Sb on Fe (+, spin 1), 0.11 eV for the Fe vacancy (2−, spin 1), 0.43 eV for the Fe vacancy (4−), 0.32 eV for the Fe vacancy (3−, spin 1/2), 0.21 eV for the Sb vacancy (4−, spin 1/2), 0.11 eV for the S vacancy (2−, spin 1), 0.21 eV for the S vacancy (4−), 0.11 eV for the S vacancy (3−, spin 1/2), 0.11 eV for interstitial S (−, spin 1/2), 0.21 eV for Fe on Sb (3−, spin 2), 0.21 eV for Fe on Sb (4−, spin 3/2), 0.11 eV for Fe on S (2−, spin 2), 0.43 eV for Fe on S (4−, spin 2), 0.21 eV for Fe on S (3−, spin 5/2), 0.21 eV for Sb on Fe (−) and 0.21 eV for S on Sb (−).", "The remaining notes are on the crystal's structure and ground state.", "Without spin–orbit coupling, a narrow gap in r²SCAN of a compound of Sb, Te, Hg or Tl can be too wide as well as too narrow."]}, "run_times": {"this_property": ["Our DFT code, r²SCAN single point (12 atoms, 48 k-points): 9 s on 4 vCPUs (AMD EPYC).", "Our DFT code, HSE06 single point with band energies (12 atoms, 80 k-points, bands at 4 k-points): 2.6 min on 16 vCPUs (AMD EPYC).", "Our DFT code, HSE06 single point (12 atoms, 80 k-points): 82 s on 16 vCPUs (AMD EPYC).", "Our DFT code, r²SCAN single point with band energies (12 atoms, 96 k-points, bands at 4 k-points): 12 s on 4 vCPUs (AMD EPYC).", "Our DFT code, r²SCAN DFPT Γ-point phonons, permittivity and Born charges with their ground state (12 atoms, 120 k-points, further k-points of its own for the field's response): 58 s on 16 vCPUs (AMD EPYC).", "pydefect, finite-size charge corrections, 342 runs: 2 to 4 s each on 4 vCPUs, summing to 15 min.", "Its runs, timed or not, include those on the perfect crystal, and any on an element, but not those behind its hull of competing phases."]}}